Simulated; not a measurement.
{"formula": "Mg2Sn5", "space_group": "Pmmn", "property": "Bader charges", "method": {"name": "r²SCAN, with Bader's analysis of the density", "program": "our DFT code", "known_error": "In our tests on over 100 crystals, our DFT code's and VASP's mean charges of an element differed by 0.01 e in the median, and by about 0.3 e at most, in perchlorates, where our DFT code's match a calculation with all the electrons."}, "notes": ["Sites are numbered by element in the order of the structure's list, and are given only where an element's atoms differ by 0.05 e or more.", "A Bader charge is not an oxidation state: in a salt it's usually smaller, and in an alloy it also counts how the atoms share the space.", "Our own script averages the atoms' charges, and gives any maximum of the density on a bond between two like atoms of a non-metal or metalloid to those atoms.", "Electrons between the atoms, as in an electride, count as an atom's unless the density has a maximum there.", "The values leave out spin–orbit coupling.", "The remaining notes are on the crystal's structure and ground state.", "r²SCAN puts grey tin, the reference for Sn, about 0.1 eV per atom too far below white tin, the metal (against the real difference in Mehl et al., arXiv:2010.07168). So a metal's formation energy can be about 0.1 eV too high for each Sn atom, as our fit to measured intermetallics also finds, with a wide scatter. That changes its energy above the hull only where elemental Sn is a competing phase."], "caution": "The crystal's structure or ground state is in some doubt; see the notes after the results.", "values": {"mean_charges_e": {"Mg": 1.49, "Sn": -0.59}, "charges_of_unlike_sites_e": {"Sn1": -0.09, "Sn2": -0.42, "Sn3": -1.01, "Sn4": -1.12, "Sn5": -0.33}, "mean_basin_volumes_Å3": {"Mg": 8.0, "Sn": 32.7}}, "structure": {"origin_choice": 2, "cell": {"a": 4.345, "b": 4.395, "c": 18.826}, "sites": [["Mg", "2a", 0.25, 0.25, 0.144], ["Mg", "2b", 0.25, 0.75, 0.291], ["Sn", "2a", 0.25, 0.25, 0.4276], ["Sn", "2a", 0.25, 0.25, 0.588], ["Sn", "2a", 0.25, 0.25, 0.8504], ["Sn", "2b", 0.25, 0.75, 0.7352], ["Sn", "2b", 0.25, 0.75, 1.0236]], "relaxed_in": "r²SCAN", "starting_structure": "a calculated one from the Open Quantum Materials Database"}, "ground_state": {"method": "r²SCAN", "program": "our DFT code", "energy_above_hull_meV_per_atom": 155, "magnetic_order": "none"}, "notes_on_the_results": {"notes": ["The remaining notes are on the crystal's structure and ground state.", "The crystal's relaxation moved far from the starting structure.", "Another structure of this formula, one from Alexandria in space group P4/mbm, lies 32 meV per atom below the crystal."]}, "run_times": {"this_property": ["Our DFT code, r²SCAN single point with Bader charges (14 atoms, 252 k-points): 24 s on 16 vCPUs (Intel Xeon)."]}}